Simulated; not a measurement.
{"formula": "CoPdO2", "space_group": "R-3m", "property": "barrier to an atom's migration", "of": {"atom": "O", "mechanism": "vacancy", "path": "the easiest that leads in all three directions"}, "method": {"name": "r²SCAN+U (U = 2.3 eV on Co) in a supercell, on paths from nudged elastic bands in the learned potential PET-OMat", "program": "The DFT code, with UPET 0.3.1 and ASE 3.30 for the paths"}, "notes": ["The barrier is the least energy, above the lowest form of one isolated vacancy, at which the hops that were found join into one network in three directions. The energy to make the vacancy, its binding to other defects, and zero-point motion are left out.", "Within one search, any second potential only recalculates the energies, with no atom moved, and its figures aren't given here.", "The search follows a limited number of forms and hops, and can miss a lower path.", "Fixed settings of the search for hops, unless a run says otherwise: BFGS relaxes the defect's forms to 0.015 eV/Å or for 150 steps, whichever comes first. A band starts with 5 to 9 images between its ends, and has springs of 1 eV/Å² and the improved tangent. FIRE moves it to 0.3 eV/Å or for 25 steps, and then, with its top image climbing and looser limits for the others, to 0.04 eV/Å or for 80 steps. A band that passes a resting place is split there. A top image that hasn't settled is then moved on its own, by BFGS. A hop is given up if its ends relax to other places, if over 0.12 eV/Å is left on its top image, or if an atom jumps over 2.2 Å between images. In a larger cell BFGS relaxes each form and saddle to 0.01 eV/Å or for 110 steps, with a saddle kept from moving along its band. Any band still running 120 minutes into the search is stopped, and so is any relaxation at 180 minutes.", "Fixed settings of DFT's correction of a hop: it takes up to 10 quasi-Newton steps, which start from the potential's force constants and move no atom over 0.2 Å. They end once the next is predicted to change the energy by under 0.02 eV, or 0.06 after the last that is allowed, and that change is added. A saddle whose first forces reach 0.15 eV/Å (rms) is also tested by a step off it."], "caution": "The crystal's structure or ground state is in some doubt; see the notes after the results.", "values": {"barrier_in_all_three_directions_eV": 5.55, "hops_calculated_in_DFT": [{"between": "two O sites", "length_Å": 3.99, "direction": "along c", "saddle_above_the_lowest_form_eV": 4.51}, {"between": "two O sites", "length_Å": 2.53, "saddle_above_the_lowest_form_eV": 5.55}], "neighbours_of_the_moving_atom": {"at_the_limiting_saddle": "2 Co at 1.70 Å, 2 more Co at 2.38 Å and 4 O at 2.42 Å", "nearest_other_atom_there": "Pd at 2.91 Å", "nearest_Co_there_had_they_not_moved": "1.41 Å", "nearest_Co_when_it_is_on_its_lattice_site": "3 at 1.90 Å"}, "by_the_learned_potential_alone": {"barrier_in_all_three_directions_without_size_correction_eV": 3.84, "energies_along_the_limiting_hop_without_size_correction_eV": [0.0, 0.75, 2.8, 3.84, 2.69, 0.66, 0.02], "limiting_hop_bows_by_Å": 0.0}}, "structure": {"cell": {"a": 2.829, "c": 17.763}, "sites": [["Co", "3a", 0, 0, 0], ["Pd", "3b", 0, 0, 0.5], ["O", "6c", 0, 0, 0.3877]], "relaxed_in": "r²SCAN+U (U = 2.3 eV on Co)", "starting_structure": "a calculated one from the Materials Project"}, "ground_state": {"method": "r²SCAN+U", "program": "dft", "energy_above_hull_meV_per_atom": 0, "magnetic_order": "none"}, "notes_on_the_results": {"notes": ["The supercell has 64 atoms and repeats every 8.8 Å, with the crystal's lattice held. The vacancy is neutral, since the crystal comes out as a metal. If the real one has a gap, its vacancy may be charged, and have another barrier. PET-MAD was tried first, but didn't reach the saddle of a hop that might decide the barrier.", "The potential's own values come from structures that the learned potential PET-OMat relaxed and DFT didn't. The potential was trained on PBE.", "The barrier isn't corrected for the strain between the defect and its periodic copies, which is often worth 0.1 eV. The potential's correction, from a cell of 256 atoms (14.3 Å), wasn't applied, since the potential is too far from r²SCAN+U here.", "On the potential's vacancy and saddle, r²SCAN+U found forces of 0.19 eV/Å (rms). Relaxing them in r²SCAN+U moved atoms by up to 0.06 Å. That took 1 step for the vacancy and 2 steps for the saddle.", "The easiest path, which crosses the crystal in the ab plane, takes 4.17 eV with a size correction, by a calculation that rests partly on structures which only the potential PET-MAD relaxed.", "The potential's own barrier is rough, as any over 3 eV is, since a potential learns few cells that are so squeezed. PET-OMat learned the oxides and fluorides of Co with a Hubbard U.", "The remaining notes are on the crystal's structure and ground state.", "The crystal comes out as a metal with its U, which suits insulators: a U favours moments, and an order of charges or orbitals that would open a gap can be missed."]}, "run_times": {"this_property": ["The learned potential PET-MAD, relaxations and nudged elastic bands for a vacancy's hops (63 atoms, at least 4 paths, minima and saddles relaxed again with 255 atoms): 13 min on 16 vCPUs (AMD EPYC).", "The learned potential PET-OMat, relaxations and nudged elastic bands for a vacancy's hops (63 atoms, at least 4 paths, minima and saddles relaxed again with 255 atoms): 6.1 min on 16 vCPUs (AMD EPYC).", "The learned potential PET-OMat, finite-difference Hessian to precondition DFT's steps, 3 runs (63 atoms): 47 to 49 s each on 4 vCPUs (AMD EPYC), summing to 2.4 min.", "r²SCAN+U single point, 7 runs (63 atoms, 108 k-points): 2.7 to 14 min each on 16 vCPUs, summing to 53 min.", "r²SCAN+U single point, 2 runs (63 atoms, 108 k-points): 7.5 to 10 min each on 32 vCPUs (Intel Xeon).", "Together these used 29 vCPU-hours."]}}